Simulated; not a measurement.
{"series": "Loss of an alkene from NHtBu in M(NHtBu)4, in the gas", "what_changes": "the central atom, M", "about": "These values are gathered from the members' own records, and the series may have further members that aren't given here. A pair of members is compared in the methods that have both. The methods disagree on it if two put it in opposite orders, each by more than any stated margin, and it's otherwise too close to tell if one is within that margin. Signs are counted likewise. A percentage is null where the mean size is within the margin. Agreement between methods doesn't show that they're right.", "quantities": [{"quantity": "the reaction's enthalpy at 298 K, in kJ/mol", "methods_and_checks": ["Single points, in Gaussian bases, on PBE0-D3(BJ) structures, with shared vibrational and spin–orbit terms. CCSD(T) is in a triple-zeta basis, with MP2's correction to quadruple zeta. A member may never have been made. The check that follows covers only the members that are marked as within it. On 16 measured enthalpies of reductive elimination (of H2, CH4, SiH4 or a halogen, mostly from groups 13 and 14), ωB97M-V is off by a mean of 11 kJ/mol (3.7%), and passes the marks that were set beforehand."], "members": [{"member": "Ti(NHtBu)4", "ωB97M-V": 67.5, "PBE0-D3(BJ)": 73.4, "r²SCAN-D4": 64.9, "ωB97M(2)": 71.2}, {"member": "Zr(NHtBu)4", "ωB97M-V": 68.0, "PBE0-D3(BJ)": 73.7, "r²SCAN-D4": 65.4, "ωB97M(2)": 71.2}, {"member": "Hf(NHtBu)4", "ωB97M-V": 67.8, "PBE0-D3(BJ)": 72.7, "r²SCAN-D4": 64.4, "ωB97M(2)": 71.8}, {"member": "V(NHtBu)4", "ωB97M-V": 75.1, "PBE0-D3(BJ)": 81.3, "r²SCAN-D4": 74.4, "ωB97M(2)": 82.1}, {"member": "Si(NHtBu)4", "ωB97M-V": 64.5, "PBE0-D3(BJ)": 69.2, "r²SCAN-D4": 60.4, "ωB97M(2)": 64.6}, {"member": "Ge(NHtBu)4", "ωB97M-V": 59.8, "PBE0-D3(BJ)": 63.6, "r²SCAN-D4": 54.5, "ωB97M(2)": 60.4}, {"member": "Sn(NHtBu)4", "ωB97M-V": 65.3, "PBE0-D3(BJ)": 69.0, "r²SCAN-D4": 60.2, "ωB97M(2)": 66.7}], "agreement": {"margin": 4.0, "all methods": {"on_each_member's_sign": {"agree": 7, "disagree": 0}, "on_each_pair's_order": {"agree": 11, "disagree": 0, "too_close_to_tell": 10}}, "PBE0-D3(BJ) against ωB97M-V": {"on_each_member's_sign": {"agree": 7, "disagree": 0}, "on_each_pair's_order": {"agree": 11, "disagree": 0, "too_close_to_tell": 10}, "mean_difference": 4.99, "mean_absolute_difference_as_percent_of_the_mean_size": 7.5, "mean_absolute_difference_in_changes_between_members_as_percent_of_their_mean_size": 22.9}, "r²SCAN-D4 against ωB97M-V": {"on_each_member's_sign": {"agree": 7, "disagree": 0}, "on_each_pair's_order": {"agree": 11, "disagree": 0, "too_close_to_tell": 10}, "mean_difference": -3.4, "mean_absolute_difference_as_percent_of_the_mean_size": 5.1, "mean_absolute_difference_in_changes_between_members_as_percent_of_their_mean_size": 36.6}, "ωB97M(2) against ωB97M-V": {"on_each_member's_sign": {"agree": 7, "disagree": 0}, "on_each_pair's_order": {"agree": 11, "disagree": 0, "too_close_to_tell": 10}, "mean_difference": 2.86, "mean_absolute_difference_as_percent_of_the_mean_size": 4.3, "mean_absolute_difference_in_changes_between_members_as_percent_of_their_mean_size": 53.8}}}, {"quantity": "the saddle point's enthalpy over the separate reactants at 298 K, in kJ/mol", "methods_and_checks": ["Single points, in Gaussian bases, on PBE0-D3(BJ) structures, with shared vibrational and spin–orbit terms. CCSD(T) is in a triple-zeta basis, with MP2's correction to quadruple zeta. A member may never have been made. The check that follows covers only the members that are marked as within it. A check on 9 measured activation energies (of β-hydride elimination from alkyls of B, Al and Ga, and of the decay of SiH4, Si2H6 and GeH4) missed its marks, as only 5 gave a saddle in PBE0. With ωB97M-V added for such saddles, 9 of the same cases give one, and ωB97M-V is off by a mean of 10 kJ/mol (6.3%), and most on Si2H6, whose saddle lies under its products. Its changes between like molecules are 83% off, and too few are clear for a verdict."], "members": [{"member": "Ti(NHtBu)4", "ωB97M-V": 273.5, "PBE0-D3(BJ)": 257.3, "r²SCAN-D4": 249.8, "ωB97M(2)": 269.2}, {"member": "Zr(NHtBu)4", "ωB97M-V": 279.9, "PBE0-D3(BJ)": 267.1, "r²SCAN-D4": 262.0, "ωB97M(2)": 280.6}, {"member": "Hf(NHtBu)4", "ωB97M-V": 291.6, "PBE0-D3(BJ)": 281.5, "r²SCAN-D4": 279.6, "ωB97M(2)": 294.1}, {"member": "V(NHtBu)4", "ωB97M-V": 290.0, "PBE0-D3(BJ)": 274.4, "r²SCAN-D4": 265.8, "ωB97M(2)": 289.2}, {"member": "Si(NHtBu)4", "ωB97M-V": 277.2, "PBE0-D3(BJ)": 270.6, "r²SCAN-D4": 267.7, "ωB97M(2)": 280.0}, {"member": "Ge(NHtBu)4", "ωB97M-V": 265.9, "PBE0-D3(BJ)": 259.2, "r²SCAN-D4": 255.9, "ωB97M(2)": 268.9}, {"member": "Sn(NHtBu)4", "ωB97M-V": 266.0, "PBE0-D3(BJ)": 256.9, "r²SCAN-D4": 252.8, "ωB97M(2)": 268.4}], "agreement": {"margin": 4.0, "all methods": {"on_each_member's_sign": {"agree": 7, "disagree": 0}, "on_each_pair's_order": {"agree": 13, "disagree": 1, "too_close_to_tell": 7}}, "PBE0-D3(BJ) against ωB97M-V": {"on_each_member's_sign": {"agree": 7, "disagree": 0}, "on_each_pair's_order": {"agree": 14, "disagree": 0, "too_close_to_tell": 7}, "mean_difference": -11.0, "mean_absolute_difference_as_percent_of_the_mean_size": 4.0, "mean_absolute_difference_in_changes_between_members_as_percent_of_their_mean_size": 38.3}, "r²SCAN-D4 against ωB97M-V": {"on_each_member's_sign": {"agree": 7, "disagree": 0}, "on_each_pair's_order": {"agree": 13, "disagree": 1, "too_close_to_tell": 7}, "mean_difference": -15.8, "mean_absolute_difference_as_percent_of_the_mean_size": 5.7, "mean_absolute_difference_in_changes_between_members_as_percent_of_their_mean_size": 58.9}, "ωB97M(2) against ωB97M-V": {"on_each_member's_sign": {"agree": 7, "disagree": 0}, "on_each_pair's_order": {"agree": 15, "disagree": 0, "too_close_to_tell": 6}, "mean_difference": 0.9, "mean_absolute_difference_as_percent_of_the_mean_size": 0.8, "mean_absolute_difference_in_changes_between_members_as_percent_of_their_mean_size": 23.5}}}]}